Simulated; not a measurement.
{"formula": "Ba2Pd6SiSb", "space_group": "R-3m", "property": "orbital make-up of the electronic states", "method": {"name": "r²SCAN, with Löwdin's projections of the states", "program": "our DFT code", "known_error": "In our tests on 61 crystals, our DFT code and VASP agreed within 0.05 eV on a centre and 1 point on a share nine times in ten, but another choice of orbitals often changes a share by 10 to 60% of itself, and typically moves a centre by 0.1 eV, or by 0.3 for an early metal's d and 0.7 for a metal's p."}, "notes": ["Our DFT code projects the states on free atoms' orbitals, made orthogonal by Löwdin's method, and our own script averages over energy, so counts and shares are approximate.", "A shell's centre is the mean energy of the middle 80% of its filled states, over all its element's atoms, and its marks are the means around their 10% and 90% points. Its count includes its share of the bonds, so a formally empty shell has one too.", "Energies are from the Fermi level, and states are counted down to −12 eV, or −17 for Ba 5p, Si 3p, Sb 5s and Sb 5p. A shell may have gaps between its marks, so its centre is a mean and needn't be a level. Weight in a distant band can pull a mark far out, and the centre too.", "Densities of states are of both spins, and are converged to about 5%, except beside narrow peaks and in dips. Those at the Fermi level are averaged over about 0.1 eV, so beside a steep edge they take in its tail.", "The rest of the states lies in shells that aren't named, such as most elements' outer s, or in no orbital, as between the atoms. Most metals' empty p shells aren't projected on, so their neighbours' counts and shares take in part of that weight.", "The empty d shell of Ba is projected on for the shares, and not for the counts.", "The d shell of Ba is wide enough to take in part of the neighbours' states, so its weight at the Fermi level can be too high.", "These states are calculated without spin–orbit coupling, which would split Ba 5p and Sb 5p."], "structure": {"cell": {"a": 6.904, "c": 16.595}, "sites": [["Ba", "6c", 0, 0, 0.2795], ["Pd", "18h", 0.1317, 0.8683, 0.1092], ["Si", "3a", 0, 0, 0], ["Sb", "3b", 0, 0, 0.5]], "relaxed_in": "r²SCAN", "starting_structure": "a calculated one from the Alexandria database"}, "values": {"filled_shells": {"Ba 5p": {"electrons_per_atom": 6.0, "centre_eV": -13.83, "lower_mark_eV": -13.9, "upper_mark_eV": -13.6}, "Pd 4d": {"electrons_per_atom": 9.5, "centre_eV": -2.97, "lower_mark_eV": -4.6, "upper_mark_eV": -1.7}, "Si 3p": {"electrons_per_atom": 2.9, "centre_eV": -3.59, "lower_mark_eV": -6.0, "upper_mark_eV": -0.8}, "Sb 5s": {"electrons_per_atom": 1.5, "centre_eV": -10.49, "lower_mark_eV": -10.8, "upper_mark_eV": -6.4}, "Sb 5p": {"electrons_per_atom": 3.8, "centre_eV": -3.52, "lower_mark_eV": -5.7, "upper_mark_eV": -0.8}}, "states_at_the_fermi_level_per_eV_per_atom": 0.42, "mean_states_per_eV_per_atom_in_ranges_from_the_fermi_level": {"−1.5 to 0 eV": 0.39, "−0.3 to 0 eV": 0.26, "0 to 0.3 eV": 0.53, "0 to 1.5 eV": 0.41}, "shares_at_the_fermi_level_percent": {"Pd 4d": 34, "Si 3p": 22, "Ba 5d": 16, "Sb 5p": 6, "Sb 5s": 2, "the rest": 21}, "states_at_the_fermi_level_per_eV_per_atom_of_its_element": {"Ba 5d": 0.33, "Pd 4d": 0.24, "Si 3p": 0.9, "Sb 5s": 0.067, "Sb 5p": 0.24}}, "ground_state": {"method": "r²SCAN", "program": "our DFT code", "energy_above_hull_meV_per_atom": 55, "magnetic_order": "none"}, "notes_on_the_results": {"notes": ["Within 1.5 eV of the Fermi level the density of states, per eV and atom and averaged over about 0.1 eV, is highest (0.69) at −0.75 eV. Within 1.5 eV of the Fermi level it is lowest (0.069) at −0.45 eV."]}, "run_times": {"this_property": ["Our DFT code, r²SCAN single point with density of states, 2 runs (10 atoms, 7×7×7 k-mesh, 12×12×12 k-mesh for the density of states): 18 to 27 s each on 16 vCPUs (AMD EPYC).", "Of these, the runs added for the analysis of the shells (methods run: r²SCAN) used 4.8 vCPU-minutes.", "Of these, the runs added for the analysis of the Fermi level (methods run: r²SCAN) used 7.2 vCPU-minutes.", "A calculation may also rest on runs that weren't added for it."]}}